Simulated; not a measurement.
{"formula": "InGeF3", "space_group": "P2_1/m", "property": "relaxed structure and formation energy", "method": {"name": "r²SCAN+rVV10", "program": "dft", "known_error": "On crystals of molecules or chains in our tests, it missed measured formation enthalpies by 0.07 eV per atom and volumes by 3% on average; but in 131 F-rich crystals, r²SCAN+rVV10, mostly without a U, made every volume smaller than the measured one, by 6% on average. Its competing phases and elements may have used one too. Put on one zero, their energies agreed within 0.13 meV per atom in nine of ten, but about one magnetic run in fifty ended in another state."}, "notes": ["The hull is built from a list of measured and predicted phases of these elements, in the same method. Most of those were relaxed by a learned potential and then loosely by DFT, which in a few left the potential's cell as it was.", "A label such as F1 counts that element's sites, in the structure's order.", "The formation energy is relative to fcc In, diamond Ge and F₂ molecules.", "The gap of a halide in r²SCAN+rVV10 is typically 25 to 35% too narrow, by our tests."], "caution": "Some of these results are doubtful; see the notes after them.", "structure": {"cell": {"a": 4.661, "b": 5.807, "c": 7.015, "beta": 107.32}, "sites": [["In", "2e", 0.1203, 0.25, 0.3048], ["Ge", "2e", 0.4603, 0.25, 0.8346], ["F", "2e", 0.8069, 0.25, 0.7633], ["F", "4f", 0.2984, 0.0286, 0.6392]], "relaxed_in": "r²SCAN+rVV10", "before_relaxation": {"source": "a calculated one from the Alexandria database", "space_group": "P2_1/m", "cell": {"a": 4.849, "b": 6.005, "c": 7.369, "beta": 105.44}, "sites": [["In", "2e", 0.1606, 0.25, 0.3226], ["Ge", "2e", 0.4239, 0.25, 0.8514], ["F", "2e", 0.792, 0.25, 0.8183], ["F", "4f", 0.2993, 0.0283, 0.6633]]}}, "values": {"formation_energy_eV_per_atom": -2.065, "energy_above_hull_meV_per_atom": 207, "cohesive_energy_eV_per_atom": 3.94, "band_gap_eV": 2.93, "gap_is_direct": false, "least_direct_gap_eV": 3.18, "density_g_per_cm3": 4.48, "volume_Å3_per_atom": 18.13, "magnetic_order": "none", "dimensions_of_bonding": 1, "is_polar": false, "nearest_neighbours_Å": {"Ge–F": 1.83, "In–F": 2.59}, "neighbours": {"In": "8 F (4 at 2.59 to 2.65 and 4 at 2.98 to 3.08 Å) [1 more F at 3.64 Å]", "Ge": "3 F (1 at 1.83 and 2 at 1.87 Å) [GeF₃ trigonal pyramid]", "F1": "1 Ge at 1.83 Å and 2 In at 2.98 Å", "F2": "1 Ge at 1.87 Å and 3 In (1 at 2.59, 1 at 2.65 and 1 at 3.08 Å)"}, "shortest_distances_of_other_pairs_Å": {"In–Ge": 3.58, "Ge–Ge": 3.67}, "lowest_mixture_of_other_formulas": [{"formula": "InF3", "space_group": "Pnma", "share_of_atoms": 0.8, "formation_energy_eV_per_atom": -2.841, "structure_is_by_analogy": true}, {"formula": "Ge", "share_of_atoms": 0.2}], "energy_above_that_mixture_meV_per_atom": 207}, "notes_on_the_results": {"notes": ["DFT reaches this structure both by itself and after a learned potential has taken the relaxation's first steps. No distortion of lower symmetry was looked for, except any that an order of spins or orbitals brings, so the crystal may be unstable against one.", "The crystal's relaxation moved far from the starting structure.", "Through its 8 F, In shares edges with 6 In and 3 Ge, and corners with 2 In and 2 Ge. Through its 3 F, Ge shares edges with 3 In, and corners with 2 In.", "The strongest bonds, judged by their lengths, form chains, and the shortest contact between those is Ge–F at 2.94 Å.", "The InF₃ in the mixture lies 9 meV per atom below a measured form, which is in space group R-3c (COD 1535574).", "Another structure of this formula, one built by analogy in space group P1, lies 3 meV per atom above the crystal, which counts as a tie, and its volume is about 5% larger.", "No moments survive from a start with parallel spins.", "The band gap is indirect, from a point near k = (0, 0.47, 0) to Γ. The least direct gap lies at a point near k = (0.07, 0, −0.12). Here k is in the reciprocal axes of the conventional cell."]}, "run_times": {"relaxation_and_ground_state": ["The learned potential PET-MAD, first guess at the structure, which DFT may not use (10 atoms): 17 s on 4 vCPUs (AMD EPYC).", "r²SCAN+rVV10 single point, 2 runs (10 atoms, 54 k-points, spin-polarised): 10 to 13 s each on 4 vCPUs (AMD EPYC).", "r²SCAN+rVV10 relaxation, 2 runs (10 atoms): 8 s (216 k-points, 2 steps) and 14 s (54 k-points, 10 steps) on 16 vCPUs (AMD EPYC).", "r²SCAN+rVV10 relaxation, 3 runs (10 atoms): from 11 s (48 k-points, 2 steps) to 16 s (36 k-points, 5 steps) on 4 vCPUs (AMD EPYC), summing to 43 s.", "r²SCAN+rVV10 single point with band energies (10 atoms, 48 k-points, bands at 120 k-points): 8 s on 16 vCPUs (AMD EPYC).", "r²SCAN+rVV10 single point with band energies, 3 runs (10 atoms, 48 k-points): from 9 s (bands at 29 k-points) to 11 s (bands at 5 k-points) on 4 vCPUs (AMD EPYC), summing to 29 s.", "Together these used 15 vCPU-minutes."]}}